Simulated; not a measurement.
{"formula": "HfTeS4", "space_group": "C2/m", "property": "phonon spectrum", "method": {"name": "harmonic phonons by finite displacements in r²SCAN+rVV10", "program": "Our DFT code for the forces and phonopy 4.13 for the interpolation, with our own scripts for the force constants and sums", "known_error": "In our tests of r²SCAN, 11 of 136 crystals with a measured structure had an imaginary mode, and in 7 crystals whose lowest mode was at 20i to 73i cm⁻¹, VASP's lay within 9 cm⁻¹ of it."}, "notes": ["The force constants are from frozen waves at 6 distinct wavevectors, on a superlattice that is at least 7 Å across.", "The LO–TO splitting is from Born charges and ε∞ found by perturbation theory in our DFT code with r²SCAN.", "The zone's boundary is listed only where a wave doubles the cell.", "The dispersion's lines are in the reciprocal axes of the conventional cell, and run from Γ up to the wave that doubles the primitive cell. A point with * is interpolated, which is least sure for the lowest branches, and can make a real mode imaginary. At ζ = 0 the longitudinal modes have their shift for that direction. On a superlattice under 10 Å across, a low mode with * can be off by half or more, as one was in our test of HfVGe.", "A negative frequency is an imaginary one.", "Wavevectors q are in the reciprocal axes of the conventional cell.", "The values leave out spin–orbit coupling.", "The remaining notes are on the crystal's structure and ground state.", "Without spin–orbit coupling, a narrow gap in r²SCAN+rVV10 of a compound of Sb, Te, Hg or Tl can be too wide as well as too narrow."], "caution": "Some of these results are doubtful; see the notes after them.", "values": {"has_imaginary_modes": true, "most_imaginary_frequency_cm-1": -33, "most_imaginary_at": "q = (1/2, 1/2, 0)", "highest_frequency_cm-1": 327, "optical_frequencies_at_gamma_cm-1": [33, 52, 110, 125, 130, 179, 215, 241, 245, 249, 271, 274, 285, 309, 325], "frequencies_at_zone_boundary_cm-1": {"q = (1/2, 1/2, 0)": [-33, 58, 72, 98, 128, 139, 149, 195, 215, 225, 239, 242, 249, 267, 274, 281, 293, 322], "q = (1/2, 1/2, 1/2)": [-29, 56, 60, 78, 109, 139, 145, 179, 207, 234, 241, 254, 258, 262, 271, 284, 297, 324], "q = (1, 0, 1/2)": [5, 39, 40, 58, 107, 111, 119, 168, 185, 243, 249, 254, 258, 269, 287, 290, 302, 322], "q = (1, 0, 0)": [19, 24, 44, 52, 56, 130, 131, 139, 184, 220, 237, 246, 247, 268, 272, 290, 320, 322], "q = (0, 0, 1/2)": [33, 45, 53, 59, 106, 118, 133, 173, 187, 239, 246, 248, 262, 266, 287, 299, 303, 323]}, "dispersion_cm-1": {"(ζ, 0, 0)": {"ζ = 0": [0, 0, 0, 33, 52, 110, 125, 131, 179, 216, 241, 245, 249, 271, 274, 285, 318, 325], "ζ = 1/4*": [9, 10, 17, 37, 53, 112, 126, 132, 180, 216, 240, 246, 249, 271, 274, 285, 319, 324], "ζ = 1/2*": [15, 18, 32, 44, 54, 119, 128, 135, 182, 218, 239, 246, 248, 270, 273, 287, 320, 323], "ζ = 3/4*": [18, 22, 41, 50, 55, 127, 130, 138, 183, 219, 237, 246, 247, 269, 272, 289, 320, 322], "ζ = 1": [19, 24, 44, 52, 56, 130, 131, 139, 184, 220, 237, 246, 247, 268, 272, 290, 320, 322]}, "(0, ζ, 0)": {"ζ = 0": [0, 0, 0, 52, 61, 125, 130, 161, 215, 241, 245, 249, 271, 274, 285, 297, 309, 325], "ζ = 1/4*": [11, 52, 61, 106, 124, 126, 141, 207, 216, 219, 235, 247, 248, 277, 278, 288, 306, 310], "ζ = 1/2*": [-32, 58, 72, 98, 129, 139, 149, 196, 214, 226, 240, 241, 249, 266, 278, 279, 293, 322], "ζ = 3/4*": [36, 53, 66, 107, 128, 129, 145, 208, 212, 228, 234, 249, 251, 266, 278, 286, 301, 307], "ζ = 1": [19, 24, 44, 52, 56, 130, 131, 139, 184, 220, 237, 246, 247, 268, 272, 290, 320, 322]}, "(0, 0, ζ)": {"ζ = 0": [0, 0, 0, 33, 53, 110, 128, 179, 204, 241, 245, 249, 271, 274, 279, 292, 313, 325], "ζ = 1/8*": [15, 20, 36, 37, 54, 112, 128, 179, 199, 241, 247, 249, 268, 272, 282, 292, 312, 325], "ζ = 1/4*": [28, 29, 47, 55, 70, 120, 126, 177, 190, 240, 248, 251, 261, 270, 285, 294, 309, 326], "ζ = 3/8*": [32, 40, 54, 56, 95, 122, 129, 174, 187, 240, 247, 252, 259, 267, 286, 297, 305, 324], "ζ = 1/2": [33, 45, 53, 59, 106, 118, 133, 173, 187, 239, 246, 248, 262, 266, 287, 299, 303, 323]}}, "density_of_states": {"bin_width_cm-1": 20, "percent_of_modes": [1, 4, 10, 5, 3, 4, 5, 4, 3, 6, 5, 8, 12, 12, 9, 7, 2], "percent_imaginary": 0.9}, "mean_frequency_cm-1": null, "zero_point_energy_meV_per_atom": null, "vibrational_entropy_J_per_K_mol_atoms": null, "isochoric_heat_capacity_J_per_K_mol_atoms": null}, "structure": {"cell": {"a": 13.364, "b": 3.699, "c": 6.54, "beta": 118.66}, "sites": [["Hf", "2a", 0, 0, 0], ["Te", "2d", 0, 0.5, 0.5], ["S", "4i", 0.1262, 0, 0.8047], ["S", "4i", 0.3786, 0, 0.7204]], "relaxed_in": "r²SCAN+rVV10", "starting_structure": "a calculated one from the Alexandria database"}, "ground_state": {"method": "r²SCAN+rVV10", "program": "our DFT code", "energy_above_hull_meV_per_atom": 72, "magnetic_order": "none"}, "notes_on_the_results": {"notes": ["There are imaginary modes at 2 of the 6 wavevectors that were calculated. The lowest calculated mode is 33i cm⁻¹ at q = (1/2, 1/2, 0). It has 76% of its kinetic energy on Te and 24% on S. Te moves furthest. So the crystal would distort at 0 K, unless zero-point motion prevents it. Heat can make such a structure stable, which harmonic phonons can't show.", "The optical frequencies at Γ are without the shift of the longitudinal modes, which takes none above the highest.", "The sums over the modes don't count as values, since they need every mode to be real. With every imaginary mode, which is 0.9% of all, taken as a real one of the same size, the sums over the zone give a mean frequency of 190 cm⁻¹, a zero-point energy of 35.3 meV per atom, and at 298 K an entropy of 33.0 and a heat capacity of 22.9 J/(K·mol of atoms)."]}, "run_times": {"this_property": ["Our DFT code, r²SCAN+rVV10 single point, 17 runs (6 atoms, 192 k-points): 12 to 27 s each on 4 vCPUs, summing to 5.3 min.", "Our DFT code, r²SCAN+rVV10 single point, 41 runs (12 atoms, 96 k-points): 11 to 18 s each on 16 vCPUs (AMD EPYC), summing to 9.3 min.", "Our DFT code, r²SCAN DFPT permittivity and Born charges with their ground state (6 atoms, 200 k-points, 420-point k-mesh for the density and further k-points of its own for the field's response): 55 s on 16 vCPUs (AMD EPYC).", "phonopy, phonon spectrum and thermal properties from given force constants (6 atoms): 2 s on 4 vCPUs (Intel Xeon).", "phonopy, phonon density of states from given force constants (6 atoms): 2 s on 4 vCPUs (Intel Xeon).", "phonopy, phonon dispersion from given force constants (6 atoms): 1 s on 4 vCPUs (Intel Xeon).", "Together these used 3.1 vCPU-hours."]}}